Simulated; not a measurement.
{"series": "dissociative adsorption, as the face changes (reaction: NH₃(g) → NH₂* + H*; crystal: AlN; cover of the other sites: none)", "what_changes": "the face", "about": "These values are gathered from the members' own records, and the series may have further members that aren't given here. A pair of members is compared in the methods that have both. The methods disagree on it if two put it in opposite orders, each by more than any stated margin, and it's otherwise too close to tell if one is within that margin. Signs are counted likewise. A percentage is null where the mean size is within the margin. Agreement between methods doesn't show that they're right.", "quantities": [{"quantity": "the barrier from the lowest earlier minimum on the surface to the saddle, in eV", "methods_and_checks": ["Plane-wave PAW DFT on slabs in the DFT code, with no zero-point terms. A learned potential proposed the structures, r²SCAN+rVV10 converged them, and any other method is a single point on those. This sort of step missed our check against measurements. Against 3 measured activation energies of hydrides' and HCl's sticking on Si(001) and Ge(001), with zero-point terms added and the lowest of our mechanisms for each, r²SCAN+rVV10 was off by 0.33 eV on average (98% of their mean size), and too low in each. On the same structures the error was 0.26 eV (77%) in HSE06-D3(BJ), 0.21 eV (62%) in rev-vdW-DF2, 0.19 eV (57%) in RPBE. An apparent activation energy of sticking is only a rough measure of the saddle's energy from the gas. RPBE has no dispersion term, so can put a state that dispersion binds, as it does a large adsorbed molecule, far too high. The methods' agreement is therefore also counted without it."], "members": [{"member": "(000-1)-2×2 with metal adatoms, at an adatom and the nearest rest atom (bare Al and bare N)", "r²SCAN+rVV10": 0.4, "HSE06-D3(BJ)": 0.38, "rev-vdW-DF2": 0.29, "RPBE": 0.43, "ωB97M-V": 0.49}, {"member": "(10-10), at two bonded surface atoms (bare Al and bare N)", "note": "In its lowest product a fragment is also bonded to a further atom of the surface, and other members may have missed such a form.", "r²SCAN+rVV10": 0.77, "HSE06-D3(BJ)": 0.78, "rev-vdW-DF2": 0.76, "RPBE": 0.73, "ωB97M-V": 0.87}, {"member": "(11-20), at two bonded surface atoms (bare Al and bare N)", "r²SCAN+rVV10": 1.29, "HSE06-D3(BJ)": 1.32, "rev-vdW-DF2": 1.27, "RPBE": 1.22, "ωB97M-V": 1.4}], "agreement": {"margin": 0.03, "all methods but RPBE": {"on_each_member's_sign": {"agree": 3, "disagree": 0}, "on_each_pair's_order": {"agree": 3, "disagree": 0}}, "all methods": {"on_each_member's_sign": {"agree": 3, "disagree": 0}, "on_each_pair's_order": {"agree": 3, "disagree": 0}}, "HSE06-D3(BJ) against r²SCAN+rVV10": {"on_each_member's_sign": {"agree": 3, "disagree": 0}, "on_each_pair's_order": {"agree": 3, "disagree": 0}, "mean_difference": 0.00667, "mean_absolute_difference_as_percent_of_the_mean_size": 2.4, "mean_absolute_difference_in_changes_between_members_as_percent_of_their_mean_size": 5.6}, "rev-vdW-DF2 against r²SCAN+rVV10": {"on_each_member's_sign": {"agree": 3, "disagree": 0}, "on_each_pair's_order": {"agree": 3, "disagree": 0}, "mean_difference": -0.0467, "mean_absolute_difference_as_percent_of_the_mean_size": 5.7, "mean_absolute_difference_in_changes_between_members_as_percent_of_their_mean_size": 11.2}, "ωB97M-V against r²SCAN+rVV10": {"on_each_member's_sign": {"agree": 3, "disagree": 0}, "on_each_pair's_order": {"agree": 3, "disagree": 0}, "mean_difference": 0.1, "mean_absolute_difference_as_percent_of_the_mean_size": 12.2, "mean_absolute_difference_in_changes_between_members_as_percent_of_their_mean_size": 2.2}, "RPBE against r²SCAN+rVV10": {"on_each_member's_sign": {"agree": 3, "disagree": 0}, "on_each_pair's_order": {"agree": 3, "disagree": 0}, "mean_difference": -0.0267, "mean_absolute_difference_as_percent_of_the_mean_size": 5.7, "mean_absolute_difference_in_changes_between_members_as_percent_of_their_mean_size": 11.2}}}, {"quantity": "the largest rise on the whole way from the reactants to the products, any desorption included, in eV", "methods_and_checks": ["Plane-wave PAW DFT on slabs in the DFT code, with no zero-point terms. A learned potential proposed the structures, r²SCAN+rVV10 converged them, and any other method is a single point on those. This sort of step missed our check against measurements. Against 3 measured activation energies of hydrides' and HCl's sticking on Si(001) and Ge(001), with zero-point terms added and the lowest of our mechanisms for each, r²SCAN+rVV10 was off by 0.33 eV on average (98% of their mean size), and too low in each. On the same structures the error was 0.26 eV (77%) in HSE06-D3(BJ), 0.21 eV (62%) in rev-vdW-DF2, 0.19 eV (57%) in RPBE. An apparent activation energy of sticking is only a rough measure of the saddle's energy from the gas. RPBE has no dispersion term, so can put a state that dispersion binds, as it does a large adsorbed molecule, far too high. The methods' agreement is therefore also counted without it."], "members": [{"member": "(000-1)-2×2 with metal adatoms, at an adatom and the nearest rest atom (bare Al and bare N)", "r²SCAN+rVV10": 0.4, "HSE06-D3(BJ)": 0.38, "rev-vdW-DF2": 0.29, "RPBE": 0.43, "ωB97M-V": 0.49}, {"member": "(10-10), at two bonded surface atoms (bare Al and bare N)", "note": "In its lowest product a fragment is also bonded to a further atom of the surface, and other members may have missed such a form.", "r²SCAN+rVV10": 0.77, "HSE06-D3(BJ)": 0.78, "rev-vdW-DF2": 0.76, "RPBE": 0.73, "ωB97M-V": 0.87}, {"member": "(11-20), at two bonded surface atoms (bare Al and bare N)", "r²SCAN+rVV10": 1.29, "HSE06-D3(BJ)": 1.32, "rev-vdW-DF2": 1.27, "RPBE": 1.22, "ωB97M-V": 1.4}], "agreement": {"margin": 0.03, "all methods but RPBE": {"on_each_member's_sign": {"agree": 3, "disagree": 0}, "on_each_pair's_order": {"agree": 3, "disagree": 0}}, "all methods": {"on_each_member's_sign": {"agree": 3, "disagree": 0}, "on_each_pair's_order": {"agree": 3, "disagree": 0}}, "HSE06-D3(BJ) against r²SCAN+rVV10": {"on_each_member's_sign": {"agree": 3, "disagree": 0}, "on_each_pair's_order": {"agree": 3, "disagree": 0}, "mean_difference": 0.00667, "mean_absolute_difference_as_percent_of_the_mean_size": 2.4, "mean_absolute_difference_in_changes_between_members_as_percent_of_their_mean_size": 5.6}, "rev-vdW-DF2 against r²SCAN+rVV10": {"on_each_member's_sign": {"agree": 3, "disagree": 0}, "on_each_pair's_order": {"agree": 3, "disagree": 0}, "mean_difference": -0.0467, "mean_absolute_difference_as_percent_of_the_mean_size": 5.7, "mean_absolute_difference_in_changes_between_members_as_percent_of_their_mean_size": 11.2}, "ωB97M-V against r²SCAN+rVV10": {"on_each_member's_sign": {"agree": 3, "disagree": 0}, "on_each_pair's_order": {"agree": 3, "disagree": 0}, "mean_difference": 0.1, "mean_absolute_difference_as_percent_of_the_mean_size": 12.2, "mean_absolute_difference_in_changes_between_members_as_percent_of_their_mean_size": 2.2}, "RPBE against r²SCAN+rVV10": {"on_each_member's_sign": {"agree": 3, "disagree": 0}, "on_each_pair's_order": {"agree": 3, "disagree": 0}, "mean_difference": -0.0267, "mean_absolute_difference_as_percent_of_the_mean_size": 5.7, "mean_absolute_difference_in_changes_between_members_as_percent_of_their_mean_size": 11.2}}}, {"quantity": "the saddle's energy from the gas, in eV", "methods_and_checks": ["Plane-wave PAW DFT on slabs in the DFT code, with no zero-point terms. A learned potential proposed the structures, r²SCAN+rVV10 converged them, and any other method is a single point on those. This sort of step missed our check against measurements. Against 3 measured activation energies of hydrides' and HCl's sticking on Si(001) and Ge(001), with zero-point terms added and the lowest of our mechanisms for each, r²SCAN+rVV10 was off by 0.33 eV on average (98% of their mean size), and too low in each. On the same structures the error was 0.26 eV (77%) in HSE06-D3(BJ), 0.21 eV (62%) in rev-vdW-DF2, 0.19 eV (57%) in RPBE. An apparent activation energy of sticking is only a rough measure of the saddle's energy from the gas. RPBE has no dispersion term, so can put a state that dispersion binds, as it does a large adsorbed molecule, far too high. The methods' agreement is therefore also counted without it."], "members": [{"member": "(000-1)-2×2 with metal adatoms, at an adatom and the nearest rest atom (bare Al and bare N)", "r²SCAN+rVV10": -1.5, "HSE06-D3(BJ)": -1.52, "rev-vdW-DF2": -1.42, "RPBE": -0.99, "ωB97M-V": -1.4}, {"member": "(10-10), at two bonded surface atoms (bare Al and bare N)", "note": "In its lowest product a fragment is also bonded to a further atom of the surface, and other members may have missed such a form.", "r²SCAN+rVV10": -1.18, "HSE06-D3(BJ)": -1.18, "rev-vdW-DF2": -1.06, "RPBE": -0.65, "ωB97M-V": -1.03}, {"member": "(11-20), at two bonded surface atoms (bare Al and bare N)", "r²SCAN+rVV10": -0.7, "HSE06-D3(BJ)": -0.69, "rev-vdW-DF2": -0.59, "RPBE": -0.14, "ωB97M-V": -0.54}], "agreement": {"margin": 0.03, "all methods but RPBE": {"on_each_member's_sign": {"agree": 3, "disagree": 0}, "on_each_pair's_order": {"agree": 3, "disagree": 0}}, "all methods": {"on_each_member's_sign": {"agree": 3, "disagree": 0}, "on_each_pair's_order": {"agree": 3, "disagree": 0}}, "HSE06-D3(BJ) against r²SCAN+rVV10": {"on_each_member's_sign": {"agree": 3, "disagree": 0}, "on_each_pair's_order": {"agree": 3, "disagree": 0}, "mean_difference": -0.00333, "mean_absolute_difference_as_percent_of_the_mean_size": 0.9, "mean_absolute_difference_in_changes_between_members_as_percent_of_their_mean_size": 3.8}, "rev-vdW-DF2 against r²SCAN+rVV10": {"on_each_member's_sign": {"agree": 3, "disagree": 0}, "on_each_pair's_order": {"agree": 3, "disagree": 0}, "mean_difference": 0.103, "mean_absolute_difference_as_percent_of_the_mean_size": 9.2, "mean_absolute_difference_in_changes_between_members_as_percent_of_their_mean_size": 5.0}, "ωB97M-V against r²SCAN+rVV10": {"on_each_member's_sign": {"agree": 3, "disagree": 0}, "on_each_pair's_order": {"agree": 3, "disagree": 0}, "mean_difference": 0.137, "mean_absolute_difference_as_percent_of_the_mean_size": 12.1, "mean_absolute_difference_in_changes_between_members_as_percent_of_their_mean_size": 7.5}, "RPBE against r²SCAN+rVV10": {"on_each_member's_sign": {"agree": 3, "disagree": 0}, "on_each_pair's_order": {"agree": 3, "disagree": 0}, "mean_difference": 0.533, "mean_absolute_difference_as_percent_of_the_mean_size": 47.3, "mean_absolute_difference_in_changes_between_members_as_percent_of_their_mean_size": 6.2}}}, {"quantity": "the adsorption energy, in eV", "methods_and_checks": ["Plane-wave PAW DFT on slabs in the DFT code, with no zero-point terms. A learned potential proposed the structures, r²SCAN+rVV10 converged them, and any other method is a single point on those. This sort of step missed our check against measurements. Against 3 measured activation energies of hydrides' and HCl's sticking on Si(001) and Ge(001), with zero-point terms added and the lowest of our mechanisms for each, r²SCAN+rVV10 was off by 0.33 eV on average (98% of their mean size), and too low in each. On the same structures the error was 0.26 eV (77%) in HSE06-D3(BJ), 0.21 eV (62%) in rev-vdW-DF2, 0.19 eV (57%) in RPBE. An apparent activation energy of sticking is only a rough measure of the saddle's energy from the gas. RPBE has no dispersion term, so can put a state that dispersion binds, as it does a large adsorbed molecule, far too high. The methods' agreement is therefore also counted without it."], "members": [{"member": "(000-1)-2×2 with metal adatoms, at an adatom and the nearest rest atom (bare Al and bare N)", "r²SCAN+rVV10": -1.9, "HSE06-D3(BJ)": -1.91, "rev-vdW-DF2": -1.71, "RPBE": -1.43, "ωB97M-V": -1.9}, {"member": "(10-10), at two bonded surface atoms (bare Al and bare N)", "note": "In its lowest product a fragment is also bonded to a further atom of the surface, and other members may have missed such a form.", "r²SCAN+rVV10": -1.95, "HSE06-D3(BJ)": -1.96, "rev-vdW-DF2": -1.82, "RPBE": -1.37, "ωB97M-V": -1.89}, {"member": "(11-20), at two bonded surface atoms (bare Al and bare N)", "r²SCAN+rVV10": -1.99, "HSE06-D3(BJ)": -2.01, "rev-vdW-DF2": -1.85, "RPBE": -1.36, "ωB97M-V": -1.94}], "agreement": {"margin": 0.03, "all methods but RPBE": {"on_each_member's_sign": {"agree": 3, "disagree": 0}, "on_each_pair's_order": {"agree": 1, "disagree": 0, "too_close_to_tell": 2}}, "all methods": {"on_each_member's_sign": {"agree": 3, "disagree": 0}, "on_each_pair's_order": {"agree": 0, "disagree": 2, "too_close_to_tell": 1}}, "HSE06-D3(BJ) against r²SCAN+rVV10": {"on_each_member's_sign": {"agree": 3, "disagree": 0}, "on_each_pair's_order": {"agree": 3, "disagree": 0}, "mean_difference": -0.0133, "mean_absolute_difference_as_percent_of_the_mean_size": 0.7, "mean_absolute_difference_in_changes_between_members_as_percent_of_their_mean_size": 11.1}, "rev-vdW-DF2 against r²SCAN+rVV10": {"on_each_member's_sign": {"agree": 3, "disagree": 0}, "on_each_pair's_order": {"agree": 2, "disagree": 0, "too_close_to_tell": 1}, "mean_difference": 0.153, "mean_absolute_difference_as_percent_of_the_mean_size": 7.9, "mean_absolute_difference_in_changes_between_members_as_percent_of_their_mean_size": 66.7}, "ωB97M-V against r²SCAN+rVV10": {"on_each_member's_sign": {"agree": 3, "disagree": 0}, "on_each_pair's_order": {"agree": 2, "disagree": 0, "too_close_to_tell": 1}, "mean_difference": 0.0367, "mean_absolute_difference_as_percent_of_the_mean_size": 1.9, "mean_absolute_difference_in_changes_between_members_as_percent_of_their_mean_size": 66.7}, "RPBE against r²SCAN+rVV10": {"on_each_member's_sign": {"agree": 3, "disagree": 0}, "on_each_pair's_order": {"agree": 0, "disagree": 2, "too_close_to_tell": 1}, "mean_difference": 0.56, "mean_absolute_difference_as_percent_of_the_mean_size": 28.8, "mean_absolute_difference_in_changes_between_members_as_percent_of_their_mean_size": 177.8}}}, {"quantity": "the reaction energy, in eV", "methods_and_checks": ["Plane-wave PAW DFT on slabs in the DFT code, with no zero-point terms. A learned potential proposed the structures, r²SCAN+rVV10 converged them, and any other method is a single point on those. This sort of step missed our check against measurements. Against 3 measured activation energies of hydrides' and HCl's sticking on Si(001) and Ge(001), with zero-point terms added and the lowest of our mechanisms for each, r²SCAN+rVV10 was off by 0.33 eV on average (98% of their mean size), and too low in each. On the same structures the error was 0.26 eV (77%) in HSE06-D3(BJ), 0.21 eV (62%) in rev-vdW-DF2, 0.19 eV (57%) in RPBE. An apparent activation energy of sticking is only a rough measure of the saddle's energy from the gas. RPBE has no dispersion term, so can put a state that dispersion binds, as it does a large adsorbed molecule, far too high. The methods' agreement is therefore also counted without it."], "members": [{"member": "(000-1)-2×2 with metal adatoms, at an adatom and the nearest rest atom (bare Al and bare N)", "r²SCAN+rVV10": -3.17, "HSE06-D3(BJ)": -3.24, "rev-vdW-DF2": -2.95, "RPBE": -2.73, "ωB97M-V": -3.27}, {"member": "(10-10), at two bonded surface atoms (bare Al and bare N)", "note": "In its lowest product a fragment is also bonded to a further atom of the surface, and other members may have missed such a form.", "r²SCAN+rVV10": -2.75, "HSE06-D3(BJ)": -2.74, "rev-vdW-DF2": -2.59, "RPBE": -2.16, "ωB97M-V": -2.74}, {"member": "(11-20), at two bonded surface atoms (bare Al and bare N)", "r²SCAN+rVV10": -1.61, "HSE06-D3(BJ)": -1.62, "rev-vdW-DF2": -1.45, "RPBE": -1.02, "ωB97M-V": -1.6}], "agreement": {"margin": 0.03, "all methods but RPBE": {"on_each_member's_sign": {"agree": 3, "disagree": 0}, "on_each_pair's_order": {"agree": 3, "disagree": 0}}, "all methods": {"on_each_member's_sign": {"agree": 3, "disagree": 0}, "on_each_pair's_order": {"agree": 3, "disagree": 0}}, "HSE06-D3(BJ) against r²SCAN+rVV10": {"on_each_member's_sign": {"agree": 3, "disagree": 0}, "on_each_pair's_order": {"agree": 3, "disagree": 0}, "mean_difference": -0.0233, "mean_absolute_difference_as_percent_of_the_mean_size": 1.2, "mean_absolute_difference_in_changes_between_members_as_percent_of_their_mean_size": 5.1}, "rev-vdW-DF2 against r²SCAN+rVV10": {"on_each_member's_sign": {"agree": 3, "disagree": 0}, "on_each_pair's_order": {"agree": 3, "disagree": 0}, "mean_difference": 0.18, "mean_absolute_difference_as_percent_of_the_mean_size": 7.2, "mean_absolute_difference_in_changes_between_members_as_percent_of_their_mean_size": 3.8}, "ωB97M-V against r²SCAN+rVV10": {"on_each_member's_sign": {"agree": 3, "disagree": 0}, "on_each_pair's_order": {"agree": 3, "disagree": 0}, "mean_difference": -0.0267, "mean_absolute_difference_as_percent_of_the_mean_size": 1.6, "mean_absolute_difference_in_changes_between_members_as_percent_of_their_mean_size": 7.1}, "RPBE against r²SCAN+rVV10": {"on_each_member's_sign": {"agree": 3, "disagree": 0}, "on_each_pair's_order": {"agree": 3, "disagree": 0}, "mean_difference": 0.54, "mean_absolute_difference_as_percent_of_the_mean_size": 21.5, "mean_absolute_difference_in_changes_between_members_as_percent_of_their_mean_size": 9.6}}}]}